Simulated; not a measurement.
{"formula": "LuCuSi", "space_group": "P6_3/mmc", "property": "surface energy and work function", "of": {"face": "(1 0 -1 0)", "terminations": ["2 Lu, with CuSi at 1.17 Å beneath it as cut", "CuSi, with CuSi at 1.17 Å beneath it as cut"]}, "method": {"name": "r²SCAN on a slab", "program": "dft", "known_error": "In our r²SCAN tests, work functions were 0.2 eV too low on average and up to 0.7 (37 faces of 16 crystals), and five elements' mean surface energies within 21% of measurement; compounds' are untested."}, "notes": ["The surface stress is rough: in our test on one face of a metal, it went from 0.8 to 1.9 N/m with the mesh and the thickness.", "The cut breaks 20.3 Lu–Cu (2.97 Å), 20.3 Lu–Si (2.97 Å) and 6.8 Cu–Si (2.35 Å) bonds per nm², for the two new faces together.", "The slab's two sides differ, so its energy and stress are their means, and any pair of numbers is in the order of the terminations.", "The slab is bare and stoichiometric. A learned potential (PET-OMat) chose its cut and starting positions, from which r²SCAN relaxed it, with its middle held. A reconstruction may have been missed, and no other thickness was tried."], "structure": {"cell": {"a": 4.066, "c": 7.275}, "sites": [["Lu", "2a", 0, 0, 0], ["Cu", "2c", "1/3", "2/3", 0.25], ["Si", "2d", "1/3", "2/3", 0.75]], "relaxed_in": "r²SCAN", "starting_structure": "a measured one from the Crystallography Open Database", "slab": {"atoms": 24, "thickness_A": 14.1, "surface_cell": {"a": 4.07, "b": 7.28, "gamma": 90.0}}}, "values": {"mean_surface_energy_J_per_m2": 2.06, "work_function_eV": [2.78, 4.75], "mean_tensile_surface_stress_averaged_over_directions_N_per_m": 1.2, "outer_atoms_move_out_from_slab_middle_A": [{"Lu": -0.25}, {"Cu": -0.16, "Si": -0.09}]}, "ground_state": {"method": "r²SCAN", "program": "dft", "energy_above_hull_meV_per_atom": 0, "magnetic_order": "none"}, "notes_on_the_results": {"notes": ["Relaxing forms new Cu–Si bonds of 2.38 Å in place of severed ones.", "Another cut of this face gives 2.07 J/m²."]}, "run_times": {"this_property": ["The learned potential PET-OMat, first guess at the structure, which DFT may not use (6 atoms): 15 s on 4 vCPUs (AMD EPYC).", "The learned potential PET-OMat, screening and relaxations of candidate slabs, 3 runs (at most 112 atoms): from 40 s (1 face) to 6.1 min (13 faces) on 16 vCPUs (AMD EPYC), summing to 8.1 min.", "r²SCAN relaxation in a fixed cell, 5 runs (cell with vacuum): from 20 s (12 atoms, 81 k-points, 6 steps) to 96 s (30 atoms, 36 k-points, 6 steps) on 16 vCPUs, summing to 5.2 min.", "r²SCAN single point, 5 runs: from 29 s (12 atoms, 1,008 k-points) to 1.7 min (30 atoms, 84 k-points, cell with vacuum) on 16 vCPUs (Intel Xeon), summing to 6.5 min.", "r²SCAN single point, 4 runs: from 20 s (6 atoms, 1,764 k-points) to 2.7 min (6 atoms, 2,184 k-points) on 4 vCPUs (Intel Xeon), summing to 5.2 min.", "Together these used 5.6 vCPU-hours.", "These runs were for 5 cuts of its faces together."]}}